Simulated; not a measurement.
{"subject": "Segregation of Pd to the coincidence interface of Mo(110) with O-terminated α-quartz SiO2(0001)", "series": ["Guests at the coincidence interface of Mo(110) with O-terminated α-quartz SiO2(0001), in which the guest changes", "Pd at the interfaces of Mo (bcc), in which the other material or the faces that meet changes"], "method": "Plane-wave PAW r²SCAN, at a cutoff of 540 eV, with no spin–orbit coupling, zero-point energy or entropy. The periodic cell has 203 sites and one guest for every 1.19 nm² of the interface, 9.5 Å from its images. Its size is fixed, and its second interface, whose atoms are held, is 12.6 Å away across the Mo. The learned potential PET-MAD proposed forms at the interface from 48 starts. r²SCAN relaxed 7 of those forms, mostly the likeliest to be lowest. The perfect crystal, in a cell of 128 sites, was searched likewise. The starts had the guest both on sites and in holes, and an atom that it replaces goes to the perfect crystal. A guest beside a vacancy wasn't tried, and a large one may lie lower there. Nor was it tried on the sites of the SiO2 or inside that, where it may lie lower. Relaxations ran to 0.015 eV/Å, looser than the program's default, on 3 k-points with a Gaussian smearing of 0.25 eV. Each energy is a single point on 20 k-points, at a smearing of 0.15 eV, with a search for lower electronic states, extrapolated to no smearing. In those the program solves a few k-points and interpolates to the rest, which isn't its default, and the search's trials take a coarser mesh. The other cells' meshes are about as dense. The other methods are such single points on r²SCAN's lowest structures, scaled to their own volume of Mo: PBEsol (510 eV, lengths × 0.9932) and RPBE (510 eV, lengths × 1.008). Neighbours are an element's atoms up to 1.25 times as far as its nearest. A segregation energy is a form's energy less that of the guest's lowest form in the perfect crystal, so a negative one means that the interface binds it. Whether the guest would dissolve or precipitate isn't tested.", "known_errors": "In our tests on 6 cases at interfaces, twice the area moved the lowest segregation energy by 0.04 eV on average (8% of the mean size, and at most 0.11 eV), and the change in the work of separation by 0.07 eV on average (8% of the mean size, and at most 0.18 eV). Harder searches on other potentials found a form over 0.05 eV lower, in the bulk or at the interface, in none of 20 random cases, and on the faces in 4 of 20. None of those tests had a compound wire or SiO2. ", "lab_check": "Too few measurements could be compared to pass or fail our segregation energies at interfaces. Against the only one, a loosely measured enthalpy at Al's interface with Al₂O₃, r²SCAN bound the guest too weakly, by 57% of the measured size.", "clean_interface": {"method": "r²SCAN", "surface_cells_of_wire_and_partner": [17, 6], "angle_between_their_shortest_lattice_vectors_deg": 4.7, "wire_strain_percent": 0, "partner_principal_strains_percent": [-0.9, -4.3], "wire_thickness_A": 12.6, "partner_thickness_A": 11.2, "wire_atoms_in_a_full_layer": 17, "wire_atoms_added_at_the_interface": -1, "wires_outer_layers": [{"atoms": 16, "spacing_from_the_partners_first_layer_A": 1.59}], "pairs_across_the_interface": {"Mo-O": {"shortest_A": 2.06, "within_2.64_A": {"pairs_per_nm2": 23.5, "mean_A": 2.2}}, "Mo-Si": {"shortest_A": 2.78, "within_3.18_A": {"pairs_per_nm2": 8.4, "mean_A": 3.01}}}, "parted_face": "The faces keep the interface's own arrangement or number of atoms, so they aren't both perfect.", "work_of_adhesion_against_a_perfect_face_J_m2": 6.02, "work_of_parting_one_layer_within_the_wire_J_m2": 5.9, "bonds_that_the_partners_bare_face_formed_A": {"O-O": [1.44, 1.45, 1.61, 1.62]}, "partner": "Every layer of it has distorted, by 0.21 to 0.85 Å.", "found_by": "learned potentials' searches over translations and the number of the wire's atoms, with the lowest forms relaxed in r²SCAN. The orientation and termination were chosen, and the interface was kept sharp."}, "in_the_perfect_crystal": [{"form": "in place of Mo", "r²SCAN": {"site_without_the_guest": {"neighbours": "14 Mo at a mean 2.91 Å", "Voronoi_volume_A3": 15.6}, "guest_to_neighbours_A": {"Mo": [2.78, 2.78, 2.78, 2.78, 2.78, 2.78, 2.78, 2.78, 3.1, 3.1, 3.1, 3.1, 3.1, 3.1]}, "guest_Voronoi_volume_A3": 16.1, "largest_move_of_the_host_A": 0.05, "guest_Bader_charge_e": -0.88}}], "at_the_interface": [{"form": "interstitial, 0.9 Å from the plane", "such_places_per_nm2": 0.84, "r²SCAN": {"nearest_site_of_the_clean_cell_A": 2.51, "guest_to_neighbours_A": {"Mo": [2.62, 2.62, 2.82, 2.83, 2.92, 2.92, 2.96, 2.96, 3.0, 3.03], "O": [3.14, 3.21, 3.22, 3.22, 3.22, 3.24, 3.36], "Si": [3.49, 3.79]}, "guest_Voronoi_volume_A3": 17.1, "largest_move_of_the_host_A": 0.11, "guest_Bader_charge_e": -0.59, "segregation_energy_eV": -1.71}}, {"form": "in place of Mo, 0.9 Å from the plane", "such_places_per_nm2": 0.84, "r²SCAN": {"site_without_the_guest": {"neighbours": "1 O at a mean 2.13 Å and 10 Mo at a mean 2.84 Å", "Voronoi_volume_A3": 14.9}, "guest_to_neighbours_A": {"O": [2.38, 2.93], "Mo": [2.63, 2.64, 2.74, 2.75, 2.81, 2.83, 2.98, 3.07, 3.07, 3.11], "Si": [3.02]}, "guest_Voronoi_volume_A3": 15.8, "largest_move_of_the_host_A": 0.25, "guest_Bader_charge_e": -0.58, "segregation_energy_eV": -1.09}}, {"form": "in place of Mo, 0.9 Å from the plane", "such_places_per_nm2": 0.84, "r²SCAN": {"site_without_the_guest": {"neighbours": "1 O at a mean 2.12 Å and 10 Mo at a mean 2.86 Å", "Voronoi_volume_A3": 15.0}, "guest_to_neighbours_A": {"O": [2.33], "Mo": [2.62, 2.65, 2.73, 2.75, 2.8, 2.86, 2.99, 3.08, 3.12, 3.14], "Si": [3.04]}, "guest_Voronoi_volume_A3": 15.9, "largest_move_of_the_host_A": 0.2, "guest_Bader_charge_e": -0.55, "segregation_energy_eV": -1.08}}, {"form": "in place of Mo, 0.6 Å from the plane", "such_places_per_nm2": 0.84, "r²SCAN": {"site_without_the_guest": {"neighbours": "2 O at a mean 2.24 Å and 6 Mo at a mean 2.77 Å", "Voronoi_volume_A3": 15.3}, "guest_to_neighbours_A": {"O": [2.48, 2.63], "Mo": [2.6, 2.74, 2.75, 2.81, 2.87, 2.88, 2.92, 3.09, 3.14]}, "guest_Voronoi_volume_A3": 16.4, "largest_move_of_the_host_A": 0.63, "guest_Bader_charge_e": -0.47, "segregation_energy_eV": -0.94}}, {"form": "in place of Mo, 0.9 Å from the plane", "such_places_per_nm2": 0.84, "r²SCAN": {"site_without_the_guest": {"neighbours": "1 O at a mean 2.09 Å and 10 Mo at a mean 2.84 Å", "Voronoi_volume_A3": 15.6}, "guest_to_neighbours_A": {"O": [2.39], "Mo": [2.63, 2.66, 2.7, 2.77, 2.89, 2.97, 2.97, 2.98, 3.02, 3.03], "Si": [3.15]}, "guest_Voronoi_volume_A3": 17.0, "largest_move_of_the_host_A": 0.37, "guest_Bader_charge_e": -0.58, "segregation_energy_eV": -0.71}}, {"form": "in place of Mo, 0.7 Å from the plane (the tightest site)", "such_places_per_nm2": 0.84, "r²SCAN": {"site_without_the_guest": {"neighbours": "3 O at a mean 2.34 Å, 7 Mo at a mean 2.78 Å and 1 Si at a mean 2.90 Å", "Voronoi_volume_A3": 14.2}, "guest_off_that_site_A": 0.38, "guest_to_neighbours_A": {"O": [2.42, 2.81, 2.98], "Mo": [2.59, 2.59, 2.75, 2.76, 2.81, 2.88, 2.93, 2.93, 3.1], "Si": [3.04]}, "guest_Voronoi_volume_A3": 15.8, "largest_move_of_the_host_A": 0.71, "guest_Bader_charge_e": -0.54, "segregation_energy_eV": -0.71}}, {"form": "in place of Mo, 2.9 Å from the plane (the roomiest site)", "such_places_per_nm2": 0.84, "r²SCAN": {"site_without_the_guest": {"neighbours": "13 Mo at a mean 2.93 Å", "Voronoi_volume_A3": 17.5}, "guest_to_neighbours_A": {"Mo": [2.72, 2.72, 2.74, 2.8, 2.82, 2.9, 2.92, 2.98, 3.02, 3.1, 3.25, 3.34, 3.34]}, "guest_Voronoi_volume_A3": 18.6, "largest_move_of_the_host_A": 0.25, "guest_Bader_charge_e": -0.78, "segregation_energy_eV": -0.25}}], "lowest_form": {"segregation_energy_eV": {"r²SCAN": -1.71, "PBEsol": -1.67, "RPBE": -1.42}, "agreement": "The methods agree on the sign. In r²SCAN, PBEsol and RPBE the interface binds the guest. They span 0.29 eV, or 17% of the largest."}, "cohesion": {"method": "The cell is parted between its two materials by 13 Å of vacuum, with a dipole correction, and relaxed. The change in the work of separation is the guest's energy on the faces less that in its lowest form at the interface (Rice and Wang's measure), so a positive one strengthens it and a negative one embrittles it. This is ideal brittle parting, with no plasticity, and it matters only as far as the guest gathers there. r²SCAN relaxed 1 of the potential's forms on the faces. The two materials stay joined at the cell's second interface.", "lab_check": "This sort missed its lab check, of the sign of a guest's effect on adhesion. With the guest in the lowest form that counted on either face, r²SCAN (in some cases r²SCAN+rVV10) had the right sign in 12 of 13 cases where it lowers a measured adhesion, and in 6 of 11 where it raises one (3 of 11 before we found values on oxides' faces unsound, and stopped counting them). With the guest kept on the wire's face those were 9 of 13 and 9 of 11. Most of the measurements are loose, and a bare face can be far more reactive than a real one.", "doubts": ["The bare oxygen-rich face is far more reactive than a real one, and the lowest way of pairing its oxygens wasn't searched for.", "Some of these results are doubtful; see the notes after them."], "with_the_guest_on_the_face_of_the_wire": {"form": "added, in the outermost plane of the face of Mo", "r²SCAN": {"guest_to_neighbours_A": {"Mo": [2.72, 2.73, 2.83, 2.83, 2.83, 2.83, 3.06, 3.07, 3.12, 3.12]}, "largest_move_of_the_host_A": 0.08, "guest_Bader_charge_e": -0.82, "change_in_work_function_eV": 0.1, "segregation_energy_eV": -2.76}, "change_in_work_of_separation_eV_per_guest": {"r²SCAN": -1.05, "PBEsol": -1.05, "RPBE": -1.18}, "at_this_coverage": {"r²SCAN": {"J_m2": -0.14, "percent_of_the_clean_work": -2.3}}, "agreement": "The methods agree on the sign. In r²SCAN, PBEsol and RPBE it lowers the work of this parting, which may not be the easiest. They span 0.13 eV, or 11% of the largest."}, "with_the_guest_on_the_face_of_the_other_material": "No value is given. That parting may be the easier one.", "notes_on_the_results": {"doubts": ["In r²SCAN, PBEsol and RPBE, on the faces, the cell without the guest is magnetic, and the guest can change its moments.", "The clean Mo parts more easily within itself, so this isn't where the joint would break, and its own atoms may also gain by staying on the other face.", "So its faces are metastable, and the value of a guest that disturbs them is unsure by up to about 4.3 eV."]}}, "structure": {"about": "The lowest form at the interface, relaxed in r²SCAN, in Å, from the guest outwards. The interface is normal to z.", "cell": [[-5.457, 7.718, 0.0], [-11.824, -5.145, 0.0], [0.071, -0.825, 23.797]], "atoms": "Pd 0.00 0.00 0.00; Mo 0.93 1.33 -2.05; Mo -0.91 -1.34 -2.06; Mo 1.02 -2.62 0.06; Mo -1.00 2.65 0.09; Mo 2.91 0.04 0.29; Mo -2.91 -0.04 0.27; Mo -1.61 -2.48 0.22; Mo 1.63 2.46 0.26; Mo -1.82 1.26 -2.02; Mo 1.84 -1.27 -2.04; O 0.02 -2.52 1.88; O -2.28 1.62 1.58; O 0.01 2.59 1.92; O 2.30 1.17 1.93; O 2.31 -1.61 1.58; O -2.33 -1.23 1.88; O -0.55 0.40 3.30; Si -1.12 1.80 2.77; Si 1.31 -2.19 2.80; Mo 0.01 0.00 -4.30; Mo -3.58 -1.32 -2.08; Mo 3.60 1.30 -2.07; Mo 0.01 3.85 -2.09; Mo 0.01 -3.87 -2.10; Mo -3.67 2.56 0.17; O 0.96 -1.39 4.16; Mo 3.70 -2.57 0.18; Si -0.04 -0.23 4.68; Si -3.04 -2.42 2.73; Si 3.16 2.28 2.77; Mo -2.71 -0.01 -4.29; Mo -0.90 2.55 -4.30; O -1.72 2.46 4.11; Mo -0.91 -5.01 -0.04; Mo 2.74 -0.01 -4.29; Mo 0.93 -2.56 -4.30; Mo 0.93 5.01 -0.03; O -3.45 -3.44 1.51; O 3.50 3.36 1.58; Mo -4.53 1.28 -2.04; Mo 4.55 -1.29 -2.03; Mo -2.72 3.85 -2.08; Mo 2.75 3.86 -2.05; Mo -2.73 -3.87 -2.06; Mo 4.57 2.53 -0.02; Mo -4.55 -2.56 -0.04; O -2.00 -3.16 3.70; O 2.17 -3.44 3.35; Mo -1.81 -2.59 -4.31; Mo 1.83 2.58 -4.31; Mo -5.35 -0.18 0.07; Mo 5.36 0.15 0.12; O 2.27 2.96 3.92; O 0.78 0.78 5.64; O -1.28 -0.77 5.58; O -4.66 0.62 3.51; O 4.47 1.65 3.49; O -4.29 -1.96 3.64; O -5.19 2.47 1.72; O 5.22 -2.45 1.73; Mo -3.62 2.56 -4.28; Mo 3.64 -2.58 -4.29; O 4.92 -0.90 3.83; Mo 3.65 5.29 0.27; O 3.34 0.36 5.49; Mo -3.67 -5.33 0.28; Si -2.76 3.55 4.68; Si -5.84 1.35 2.68; Si -4.76 -0.67 4.48; Si 4.67 0.49 4.61; Si 1.94 4.35 4.67; Mo 0.92 1.26 -6.51; Mo -0.90 -1.29 -6.52; Si -1.97 -4.50 4.59; Si 5.99 -1.45 2.75; Mo 0.91 5.14 -4.29; Mo -4.54 -2.58 -4.30; Mo -0.90 -5.15 -4.30; Mo 4.56 2.56 -4.31; O 1.73 5.51 3.56; O -6.57 0.25 1.73; Mo -6.38 -1.28 -2.09; Mo 6.39 1.26 -2.08; O 6.59 -0.25 1.82; Mo -1.81 1.29 -6.50; Si 2.13 0.63 6.51; Mo 1.84 -1.30 -6.51; O 0.60 4.13 5.51; O -3.85 -0.36 5.76; Mo -5.45 0.00 -4.30; Mo 5.46 -0.01 -4.31; O -1.42 -5.73 3.73; Si -2.47 -0.27 6.56; O -1.06 -4.17 5.88; O -4.02 2.90 5.44; O 3.49 -3.23 5.74; O -2.27 1.23 7.10; Mo -3.63 -1.29 -6.52; Mo 3.63 1.29 -6.52; Mo 0.02 -3.88 -6.51; Mo 0.01 3.86 -6.52; Mo 3.65 5.15 -4.30; Mo -3.63 -5.17 -4.30; O 0.89 -2.83 7.06; Mo -7.29 1.29 -2.04; Mo 7.30 -1.31 -2.04; Si 0.40 -4.26 6.55; O 2.05 -0.59 7.55; O -3.45 -4.90 5.06; Si -0.58 4.37 6.57; O 2.36 1.98 7.37; O 3.12 4.73 5.69; Mo -4.54 1.27 -6.52; Mo -2.72 3.86 -6.52; Mo -2.72 -3.86 -6.52; O -6.26 -0.89 5.00; Mo 2.72 3.86 -6.54; Mo 4.57 -1.30 -6.53; O 5.90 0.81 5.59; O -0.61 3.15 7.62; O -2.59 -1.23 7.85; Si 1.51 -1.92 8.24; Si -1.45 1.95 8.29; O -4.06 -3.21 6.98; Mo 0.00 0.00 -8.73; Si -4.49 -4.58 6.25; O -0.51 0.84 8.97; O 4.68 3.10 7.17; Mo -0.86 2.55 -8.75; Mo -2.70 -0.01 -8.76; Mo 2.74 -0.03 -8.76; Mo 0.88 -2.57 -8.77; O 5.13 -1.98 7.38; Mo -6.37 -1.29 -6.53; Mo 6.38 1.27 -6.53; Mo -1.79 -2.58 -8.70; Mo 1.80 2.58 -8.74; Si 3.68 2.37 8.22; Si -3.44 -2.52 8.29; O 0.33 -1.61 9.28; Si -7.23 -0.70 6.27; O -5.15 2.49 7.83; Mo -3.61 2.57 -8.72; O 2.73 -2.61 9.05; Mo -7.27 1.27 -6.54; Mo 3.67 -2.59 -8.78; Mo 7.30 -1.30 -6.55; O 4.27 1.02 8.88; O -6.80 0.56 7.19; O -2.36 -3.48 9.00; Si -0.07 -0.25 10.07; O -2.40 2.57 9.45; Mo 4.57 2.53 -8.73; Mo -4.56 -2.57 -8.77; Mo 0.88 5.16 -8.84; Mo 5.45 0.03 -8.73; O 1.61 4.90 8.93; Mo -5.48 0.01 -8.78; O 7.37 -0.66 7.30; Si -6.05 1.29 8.41; O -5.02 0.34 9.17; Si 6.40 -1.51 8.28; O 3.48 3.36 9.46; O -4.64 -2.19 9.32; Mo -3.62 -5.17 -8.77; Mo 3.67 5.13 -8.83; O 1.18 0.36 10.88; Mo 1.71 -1.34 -10.84; Mo 0.97 1.22 -10.97; Mo -1.76 1.29 -10.90; Mo -6.38 2.58 -8.77; Mo -0.97 -1.27 -11.05; O -1.21 -0.68 11.15; Si 3.04 -3.71 10.20; Si 2.37 4.25 10.19; O -1.66 -5.90 9.50; O 6.06 -0.60 9.54; Si 4.94 0.35 10.18; Si -2.21 -4.54 10.18; Si -5.00 -0.89 10.21; Mo -3.61 -1.21 -10.81; Mo 3.54 1.25 -10.83; Mo 0.03 -3.95 -10.95; Mo -2.70 3.77 -10.81; O 1.54 3.26 11.20; Mo 2.71 3.68 -10.87; Mo -0.04 3.96 -11.12; Mo -2.67 -3.75 -10.88; Mo -4.55 1.36 -10.83; O 4.00 -0.58 11.15; O -3.87 -0.71 11.35; O -1.14 -3.96 11.33; O 1.88 -3.70 11.37; Mo 4.61 -1.25 -11.15; O 4.44 -3.43 11.02; O -3.54 -4.74 11.07; O 5.63 1.42 11.21; O 3.01 5.34 11.23; O -6.38 -0.95 11.07; Mo 5.29 3.76 -11.09; Mo 6.54 1.30 -10.99; Mo 7.19 -1.13 -10.88; Mo -7.28 1.12 -11.12"}, "run_times": ["relaxations with the learned potential PET-MAD, which propose the guest's sites, 3 runs (128 to 203 atoms): 129 to 1,186 s each on 16 vCPUs (AMD EPYC, Intel Xeon).", "r²SCAN relaxation, 4 runs (128 to 129 atoms): 162 to 760 s each on 8 vCPUs (AMD EPYC).", "r²SCAN single point, with a search for lower electronic states, in the DFT code, 2 runs (128 to 203 atoms): 38 to 187 s each on one H200.", "r²SCAN single point, with a search for lower electronic states, in the DFT code, 7 runs (128 to 203 atoms): 1,053 to 2,433 s each on 16 vCPUs (AMD EPYC, AMD EPYC 9755, Intel Xeon, Intel Xeon 6975P-C).", "PBEsol stresses of the perfect crystal, for its lattice, in the DFT code (1 atoms): 5 s on 16 vCPUs (AMD EPYC).", "PBEsol single point, with a search for lower electronic states, in the DFT code, 2 runs (128 to 204 atoms): 319 to 731 s each on 16 vCPUs (AMD EPYC).", "PBEsol single point, with a search for lower electronic states, in the DFT code (128 atoms): 36 s on one H200.", "RPBE stresses of the perfect crystal, for its lattice, in the DFT code (1 atoms): 4 s on 16 vCPUs (AMD EPYC).", "RPBE single point, with a search for lower electronic states, in the DFT code, 2 runs (128 to 204 atoms): 526 to 533 s each on 16 vCPUs (AMD EPYC, Intel Xeon).", "RPBE single point, with a search for lower electronic states, in the DFT code, 3 runs (128 to 203 atoms): 29 to 124 s each on one H200.", "r²SCAN relaxation, 2 runs (203 atoms): 14 to 48 s each on one H200.", "r²SCAN relaxation, 10 runs (203 to 204 atoms): 320 to 1,186 s each on 16 vCPUs (AMD EPYC, Intel Xeon).", "r²SCAN single point, with a search for lower electronic states, in the DFT code, 2 runs (203 to 204 atoms): 56 to 214 s each on one H100.", "r²SCAN single point, with a search for lower electronic states, in the DFT code (204 atoms): 975 s on 32 vCPUs (Intel Xeon).", "PBEsol single point, with a search for lower electronic states, in the DFT code, 3 runs (203 to 204 atoms): 31 to 116 s each on one H100.", "r²SCAN relaxation, in which at least one calculation stopped for want of memory: 894 s on 16 vCPUs (Intel Xeon).", "r²SCAN relaxation (204 atoms): 1,055 s on 32 vCPUs (AMD EPYC).", "r²SCAN relaxation (203 atoms): 52 s on one H100.", "RPBE single point, with a search for lower electronic states, in the DFT code (204 atoms): 139 s on one H100."]}